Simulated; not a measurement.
{"formula": "Sr2CdGe2OS6", "space_group": "P-42_1m", "property": "relaxed structure and ground state", "method": {"name": "LAK", "program": "VASP 6.6.1", "in_general": "The crystal is relaxed with density functional theory in VASP, a plane-wave PAW code, using LAK, a meta-GGA functional, with spin. DFT starts from a learned potential's guess (PET-MAD or PET-OMat) where that lies near the starting structure, and from the starting structure too where the guess goes far. A few collinear magnetic orders are tried wherever a moment survives, and the relaxation keeps the starting symmetry unless such an order lowers it. All this is at 0 K, for perfectly ordered crystals, without zero-point energy, spin–orbit coupling, a Hubbard U or long-range dispersion forces. VASP gives the energies, forces and stresses, and our own optimiser moves the atoms and the cell, with the stress corrected for the finite cutoff."}, "values": {"volume_Å3_per_atom": 24.94, "density_g_per_cm3": 3.56, "formation_energy_eV_per_atom": -1.448, "band_gap_eV": 3.11, "least_direct_gap_eV": 3.18, "magnetic_order": "none"}, "structure": {"cell": {"a": 9.749, "c": 6.298}, "sites": [["Sr", "4e", 0.1562, 0.6562, 0.4872], ["Cd", "2a", 0, 0, 0], ["Ge", "4e", 0.3765, 0.8765, 0.0969], ["O", "2c", 0, 0.5, 0.786], ["S", "4e", 0.3672, 0.8672, 0.7536], ["S", "8f", 0.0622, 0.1857, 0.7335]], "relaxed_in": "LAK", "starting_structure": "a measured one from the Crystallography Open Database", "before_relaxation": {"space_group": "P-42_1m", "cell": {"a": 9.608, "c": 6.208}, "sites": [["Sr", "4e", 0.1563, 0.6563, 0.4885], ["Cd", "2a", 0, 0, 0], ["Ge", "4e", 0.3757, 0.8757, 0.0952], ["O", "2c", 0, 0.5, 0.7896], ["S", "4e", 0.3658, 0.8658, 0.75], ["S", "8f", 0.0624, 0.1842, 0.734]]}}, "measured": ["The calculation began from the structure of COD 7245028 (Tian et al., RSC Advances, 2022, doi:10.1039/D2RA02605H)."], "notes_on_the_results": {"notes": ["Relaxed Sr₂CdGe₂OS₆: space group P-42_1m, 24 atoms in the primitive cell, 24.94 Å³ per atom, 3.56 g/cm³", "Neighbours: Sr has 1 O at 2.86 Å and 7 S at 3.05 to 3.36 Å. Cd has 4 S at 2.54 Å [CdS₄ tetrahedron, angles 97 to 116°]. Ge has 1 O at 1.86 Å and 3 S (1 at 2.17 and 2 at 2.23 Å) [GeOS₃ tetrahedron, angles 100 to 117°]. O has 2 Ge at 1.86 Å (133° apart) and 2 Sr at 2.86 Å. S1 has 1 Ge at 2.17 Å and 3 Sr (2 at 3.21 and 1 at 3.36 Å). S2 has 1 Ge at 2.23 Å, 1 Cd at 2.54 Å (Ge–S–Cd 110°) and 2 Sr at 3.05 and 3.09 Å. The shortest Ge–Ge distance is 3.40 Å, Sr–Ge 3.79 Å and Cd–Ge 3.91 Å.", "Formation energy: −1.448 eV per atom, from fcc Sr (space group Fm-3m), hcp Cd (space group P6_3/mmc), Ge (space group Fd-3m), O₂ molecules and orthorhombic S₈ (space group Fddd).", "Magnetism: no moments survive from a start with parallel spins.", "Band gap (LAK): 3.11 eV, indirect, from A to Γ. The least direct gap is 3.18 eV, at Γ."]}, "run_times": {"this_calculation": ["The learned potential PET-MAD, first guess at the structure, which DFT may not use (24 atoms): 12 s on 4 vCPUs (AMD EPYC).", "VASP, LAK single point (24 atoms, 8 k-points, spin-polarised, light settings): 10 min on 4 vCPUs (AMD EPYC).", "VASP, LAK single point (24 atoms, 45 k-points): 2.4 min on 16 vCPUs (AMD EPYC).", "The learned potential PET-OMat, finite-difference Hessian to precondition DFT's relaxation (24 atoms): 10 s on 4 vCPUs (AMD EPYC).", "VASP, LAK relaxation (24 atoms, 8 k-points, 5 steps): 6.4 min on 16 vCPUs (AMD EPYC).", "VASP, LAK single point with band energies (24 atoms, 16 k-points, bands at 53 k-points): 10 min on 16 vCPUs (AMD EPYC).", "Together these used 5.8 vCPU-hours."]}}